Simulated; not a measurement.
{"title": "Ligand exchange on a hydrogen-ended face, on Si(100)-(2×1), with one H on each dimer atom: Fe(iPr-amd)₂ binds at Si–H and loses iPr-amd as HiPr-amd", "sort": "ligand exchange on a hydrogen-ended face", "process": "Steps of this sort occur in a precursor's half-cycle of atomic layer deposition. These molecules and this surface are one of many combinations that were calculated for comparison, and need not be a working process.", "equation": "Si–H* + Fe(iPr-amd)₂ → Si–Fe(iPr-amd)* + HiPr-amd", "notation": "A star marks what is bound to the surface. iPr-amd is N,N'-diisopropylacetamidinato.", "surface": "Si(100)-(2×1), with one H on each dimer atom", "molecules": ["Fe(iPr-amd)₂, bis(N,N'-diisopropylacetamidinato)iron", "HiPr-amd, N,N'-diisopropylacetamidine"], "series": [{"series": "on several surfaces: Fe(iPr-amd)₂ binds at X–H and loses iPr-amd as HiPr-amd", "what_changes": "the surface", "here": "Si(100)-(2×1), with one H on each dimer atom"}, {"series": "on Si(100)-(2×1), with one H on each dimer atom: M(iPr-amd)₂ binds at Si–H and loses iPr-amd as HiPr-amd", "what_changes": "the central atom M", "here": "Fe"}, {"series": "on Si(100)-(2×1), with one H on each dimer atom: FeL₂ binds at Si–H and loses L as HL", "what_changes": "the ligand L", "here": "iPr-amd"}], "method": {"slab": "The slab was cut from the bulk crystal, with 7 atomic layers and an H-capped back. The lowest 2 layers and their H are held. The cell has r²SCAN+rVV10's own lattice constants. This is the flat monohydride, whereas a wafer that was last cleaned in HF is rougher and richer in H. For this record DFT relaxed all but the 32 held atoms of the slab's 80 (Si₅₆H₂₄), in a periodic cell of 10.87 by 10.87 Å at 90° (1.18 nm²) that is 30 Å high.", "dft": "Plane-wave PAW DFT in our DFT code, with a cutoff of 510 eV (around which the plane waves fade out), a 2×2 mesh of k-points shifted from Γ by 0.5 and 0.5 of a step, Gaussian smearing of 0.01 eV and a dipole correction. Each gas is one molecule in a box, at the same cutoff. Structures were converged on r²SCAN+rVV10's own forces, to 0.03 eV/Å unless a doubt says otherwise, by our optimiser, in which a learned potential only chooses the next point. Each energy is then a single point with a search for lower electronic states, magnetic ones included. The values in HSE06-D3(BJ), rev-vdW-DF2 and RPBE are such single points on r²SCAN+rVV10's structures, and not those methods' own minima or saddles. RPBE has no dispersion term, so can put a state that dispersion binds, as it does a large adsorbed molecule, far too high.", "search": "Paths were searched with the potential PET-MAD (PET-MAD-S 1.6, learned from r²SCAN without spin), with D3(BJ) added. From 2 choices of reacting atoms it relaxed 224 poses with the bonds half made, tried to climb from 32 of them to saddles, and drove the bonds from 20 other starts, and found 45 paths, repeats included. A second learned potential made 183 further searches for saddles and relaxed 200 poses of the adsorbed gas. The path that is given began as the second potential's proposal. 5 of the lowest paths were then tried in DFT. The record gives one that runs downhill from the gas if there is one, and otherwise the lowest, preferring those without side reactions. Each saddle has a negative curvature in DFT, and was followed down on both sides. A lower path, or another reaction altogether, may exist. Any barrier between the gas and the path's start wasn't searched for in DFT.", "zero_point_terms": "They are harmonic, from the vibrations of 16 atoms at and around the reacting bonds, with all the others held. Each is for r²SCAN+rVV10's own states, and needn't suit a method whose value is between others. None is given for a value whose free molecule isn't wholly among those atoms.", "warnings": "The optimiser's points go through the program's interface for dynamics, which can warn of a trajectory's energy whenever the search jumps to an unrelated structure. A real change of electronic state at a given structure shows against its single point, and is then listed as a doubt."}, "known_errors": ["This sort of step hasn't been checked against measurements. Where 17 of our saddles' energies from the gas were set against experiments, mostly for small molecules on silicon and metals, r²SCAN+rVV10 was off by 0.38 eV on average (70% of their mean size), and too low in 16. On the same structures the error was 0.30 eV (55%) in rev-vdW-DF2, 0.28 eV (51%) in RPBE.", "In 97 random steps of this kind, searched with one potential, a second search with twice the tries found a path more than 0.1 eV lower, or one with no barrier, in 16, where barriers averaged 0.9 eV. Three slower ones hadn't ended, and neither search can find a mechanism that wasn't among its routes.", "On our structures, mostly of non-metals, VASP's single points repeated 133 of r²SCAN+rVV10's barriers to 0.008 eV on average (1% of their mean size), and 159 reaction energies to 0.012 eV (1%). A finer k-mesh moved such values by under 0.01 eV on average (under 1%), and by 0.17 eV at most.", "Energies are electronic ones, extrapolated to no smearing, with no zero-point, thermal or entropy terms and no spin–orbit coupling. They hold for this slab and coverage, and the slab's size wasn't varied for this case."], "doubts": ["Some of these results are doubtful; see the notes after them."], "reacting_bonds": {"site_and_mechanism": "at a SiH bonded to three Si, with that group's own hydrogen", "bonds_to_form": ["H79–N112", "Fe81–Si55"], "bonds_to_break": ["Si55–H79"], "bonds_free_to_break_or_stay": ["Fe81–N112", "Fe81–N115"]}, "outcome": "One saddle was found on the path. The path's largest rise is from the path's end to the products apart.", "values": [{"quantity": "barrier", "definition": "The energy of the saddle less that of the adsorbed complex. The path itself starts 0.27 eV above the latter, and no barrier between those two was calculated.", "eV": {"r²SCAN+rVV10": 0.6, "HSE06-D3(BJ)": 0.73, "rev-vdW-DF2": 0.57, "RPBE": 1.68}, "agreement": "The slab's 3 methods with dispersion span 0.16 eV, or 27% of r²SCAN+rVV10's value.", "zero_point_term_to_add_eV": {"r²SCAN+rVV10": -0.06}}, {"quantity": "saddle's energy from the gas", "definition": "The energy of the saddle less that of the reactants apart. It's negative where the saddle lies below the gas's level.", "eV": {"r²SCAN+rVV10": -0.29, "HSE06-D3(BJ)": -0.38, "rev-vdW-DF2": -0.23, "RPBE": 2.77}, "agreement": "The slab's 3 methods with dispersion agree on the sign, and span 0.15 eV, or 52% of r²SCAN+rVV10's value. RPBE, without dispersion, has the opposite sign to r²SCAN+rVV10."}, {"quantity": "reverse barrier", "definition": "The energy of the saddle less that of the path's end.", "eV": {"r²SCAN+rVV10": 0.78, "HSE06-D3(BJ)": 0.92, "rev-vdW-DF2": 0.74, "RPBE": 0.94}, "agreement": "The slab's 3 methods with dispersion span 0.18 eV, or 23% of r²SCAN+rVV10's value.", "zero_point_term_to_add_eV": {"r²SCAN+rVV10": -0.19}}, {"quantity": "largest rise", "definition": "Each method's own largest rise from one state to a later one, between the reactants and the products, among the states that it calculated. In r²SCAN+rVV10 it's from the path's end to the products apart.", "eV": {"r²SCAN+rVV10": 1.52, "HSE06-D3(BJ)": 1.59, "rev-vdW-DF2": 1.41, "RPBE": 2.77}, "agreement": "The slab's 3 methods with dispersion span 0.18 eV, or 12% of r²SCAN+rVV10's value."}, {"quantity": "adsorption energy", "definition": "The energy of the adsorbed complex less that of the reactants apart. It's negative where the gas binds, before it reacts. Only places near the reacting sites were searched.", "eV": {"r²SCAN+rVV10": -0.88, "HSE06-D3(BJ)": -1.11, "rev-vdW-DF2": -0.81, "RPBE": 1.09}, "agreement": "The slab's 3 methods with dispersion agree on the sign, and span 0.30 eV, or 34% of r²SCAN+rVV10's value. RPBE, without dispersion, has the opposite sign to r²SCAN+rVV10."}, {"quantity": "reaction energy", "definition": "The energy of the products apart less that of the reactants apart. It's negative where the step releases energy. The surface after was relaxed from this path's end, and may not be in its lowest form.", "eV": {"r²SCAN+rVV10": 0.45, "HSE06-D3(BJ)": 0.29, "rev-vdW-DF2": 0.44, "RPBE": 0.94}, "agreement": "The slab's 3 methods with dispersion agree on the sign, and span 0.16 eV, or 36% of r²SCAN+rVV10's value. RPBE, without dispersion, has the same sign as r²SCAN+rVV10."}, {"quantity": "reaction energy to the lowest product found", "definition": "The same equation's energy, to the lowest product of a separate search over sites and conformers, which a learned potential proposed and DFT relaxed. No path to that product was calculated. This case's series take this value. Its route or site, before it relaxed: at a SiH bonded to three Si, with that group's own hydrogen. In it Si55 is bonded to Si47, Si42, Fe81 and Si54; Fe81 is bonded to N88, N85, C86 and Si55.", "eV": {"r²SCAN+rVV10": 0.26, "HSE06-D3(BJ)": 0.06, "rev-vdW-DF2": 0.25, "RPBE": 0.47}, "agreement": "The slab's 3 methods with dispersion agree on the sign, and span 0.20 eV, or 77% of r²SCAN+rVV10's value. RPBE, without dispersion, has the same sign as r²SCAN+rVV10."}, {"quantity": "reaction energy before anything leaves", "definition": "The energy of the path's end less that of the reactants apart.", "eV": {"r²SCAN+rVV10": -1.07, "HSE06-D3(BJ)": -1.3, "rev-vdW-DF2": -0.97, "RPBE": 1.83}, "agreement": "The slab's 3 methods with dispersion agree on the sign, and span 0.33 eV, or 31% of r²SCAN+rVV10's value. RPBE, without dispersion, has the opposite sign to r²SCAN+rVV10."}, {"quantity": "desorption energy of what leaves", "definition": "The energy of the products apart less that of the path's end. It includes the surface's relaxation afterwards, and no barrier to it was searched for.", "eV": {"r²SCAN+rVV10": 1.52, "HSE06-D3(BJ)": 1.59, "rev-vdW-DF2": 1.41, "RPBE": -0.89}, "agreement": "The slab's 3 methods with dispersion agree on the sign, and span 0.18 eV, or 12% of r²SCAN+rVV10's value. RPBE, without dispersion, has the opposite sign to r²SCAN+rVV10."}], "rate_constants": {"about": "log₁₀ of rates in s⁻¹ over one saddle at one site, by harmonic transition-state theory. Each takes its method's energies, and r²SCAN+rVV10's quantum vibrations of the atoms that the zero-point terms cover, with those under 50 cm⁻¹ raised to that. The spread is that of the methods with dispersion. It isn't the whole error, since tunnelling, other paths, anharmonic motion and the other atoms' entropy are left out. None is given where a barrier is too low for the theory, or from a molecule that the method binds by under 3kT. They haven't been checked against measurements, and aren't rates of growth or etching.", "tables": [{"of": "From the adsorbed complex over the saddle. The molecule can desorb instead, so this doesn't rank gases by how readily they react. The products lie above this saddle, so the whole step can be far slower.", "rates": [{"celsius": 100, "log10_per_second": {"r²SCAN+rVV10": 5.2, "HSE06-D3(BJ)": 3.4, "rev-vdW-DF2": 5.6, "RPBE": null}, "spread_in_decades": 2.2}, {"celsius": 200, "log10_per_second": {"r²SCAN+rVV10": 6.8, "HSE06-D3(BJ)": 5.4, "rev-vdW-DF2": 7.0, "RPBE": null}, "spread_in_decades": 1.6}, {"celsius": 300, "log10_per_second": {"r²SCAN+rVV10": 7.8, "HSE06-D3(BJ)": 6.6, "rev-vdW-DF2": 8.0, "RPBE": null}, "spread_in_decades": 1.4}, {"celsius": 400, "log10_per_second": {"r²SCAN+rVV10": 8.5, "HSE06-D3(BJ)": 7.5, "rev-vdW-DF2": 8.7, "RPBE": null}, "spread_in_decades": 1.2}]}, {"of": "Backwards from the path's end over the saddle. The molecule can desorb instead, so this doesn't rank gases by how readily they react.", "rates": [{"celsius": 100, "log10_per_second": {"r²SCAN+rVV10": 4.7, "HSE06-D3(BJ)": 2.8, "rev-vdW-DF2": 5.3, "RPBE": null}, "spread_in_decades": 2.5}, {"celsius": 200, "log10_per_second": {"r²SCAN+rVV10": 6.5, "HSE06-D3(BJ)": 5.0, "rev-vdW-DF2": 6.9, "RPBE": null}, "spread_in_decades": 1.9}, {"celsius": 300, "log10_per_second": {"r²SCAN+rVV10": 7.6, "HSE06-D3(BJ)": 6.4, "rev-vdW-DF2": 8.0, "RPBE": null}, "spread_in_decades": 1.6}, {"celsius": 400, "log10_per_second": {"r²SCAN+rVV10": 8.4, "HSE06-D3(BJ)": 7.4, "rev-vdW-DF2": 8.8, "RPBE": null}, "spread_in_decades": 1.4}]}]}, "notes": ["HSE06-D3(BJ)'s values are less sure, since the program warned of the path's end (dispersion reference change)."], "states": {"about": "All of these are r²SCAN+rVV10's, unless a key names another method. An atom's number is its place in the cell, and a bonded neighbour is any atom within about 1.3 times the sum of the covalent radii, which at a saddle can be a mere contact. Energies count from the surface before the step, with any arriving gas far away. An imaginary wavenumber is from DFT's curvature along a direction that the optimiser's model gave, so its size is a lower limit. Stiff vibrations are the harmonic ones above 1300 cm⁻¹, of the atoms around the reacting bonds alone. Bader's charges are left out where their basins were doubtful, and on a slab with covalent bonds between like atoms, where their signs can mislead. Löwdin's are on another scale, and are too positive by the electrons that their orbitals miss, as their mean shows. Atoms' moments are Hirshfeld's. A slab's gap and edges are those of the whole thin slab at its k-points, surface states and underside included, so they aren't the material's own. Those points omit Γ, so they can overstate even the slab's gap, and serve only to compare states. Where a molecule has no bound empty level, its LUMO is a state of its box. The dipole is the whole cell's, and is positive where its positive end is on top.", "in_order": [{"state": "the surface before the step", "is": "a minimum", "lengths_Å": {"Si55–H79": 1.49}, "stiff_vibrations_per_cm": [2154, 2161], "bonded_neighbours_Å": {"Si55": "H79 1.49, Si42 2.36, Si47 2.36, Si54 2.41", "H79": "Si55 1.49"}, "loewdin_charges_e": {"Si55": 0.15, "H79": -0.04, "mean of all atoms": 0.04}, "gap_eV": {"r²SCAN+rVV10": 1.69, "HSE06-D3(BJ)": 2.12}, "band_edges_from_the_vacuum_eV": {"r²SCAN+rVV10": {"highest_filled": -5.24, "lowest_empty": -3.56}, "HSE06-D3(BJ)": {"highest_filled": -5.49, "lowest_empty": -3.37}}, "dipole_e_Å": 0.04}, {"state": "the arriving gas", "is": "a molecule of FeC₁₆H₃₄N₄", "lengths_Å": {"Fe81–N112": 2.03, "Fe81–N115": 2.02}, "stiff_vibrations_per_cm": [1323, 1333, 1471, 1483, 2950, 2963], "bonded_neighbours_Å": {"Fe81": "N88 2.02, N115 2.02, N112 2.03, N85 2.03", "N112": "C113 1.33, C110 1.45, Fe81 2.03", "N115": "C113 1.33, C116 1.45, Fe81 2.02"}, "loewdin_charges_e": {"Fe81": 1.15, "N112": -0.46, "N115": -0.47, "mean of all atoms": 0.04}, "moments_muB": {"molecule": 4.0, "Fe81": 3.54}, "homo_lumo_gap_eV": {"r²SCAN+rVV10": 1.51, "HSE06-D3(BJ)": 3.99}}, {"state": "the adsorbed complex", "is": "a minimum off the path, the lowest that was found with the gas whole, which may lie at another site", "energy_eV": -0.88, "lengths_Å": {"Fe81–N112": 2.07, "Fe81–N115": 2.05, "H95–H74": 2.23, "N85–H74": 2.65}, "stiff_vibrations_per_cm": [1331, 1333, 1458, 1474, 2162, 2193, 2934, 2949], "bonded_neighbours_Å": {"H74": "Si50 1.49", "Fe81": "N88 2.04, N115 2.05, N112 2.07, N85 2.08", "N85": "C86 1.33, C83 1.45, Fe81 2.08", "H95": "C83 1.10", "N112": "C113 1.33, C110 1.45, Fe81 2.07", "N115": "C113 1.33, C116 1.45, Fe81 2.05"}, "loewdin_charges_e": {"H74": -0.05, "Fe81": 1.17, "N85": -0.47, "H95": 0.13, "N112": -0.47, "N115": -0.47, "mean of all atoms": 0.03}, "moments_muB": {"cell": 4.0, "Fe81": 3.58}, "gap_eV": {"r²SCAN+rVV10": 0.38, "HSE06-D3(BJ)": 1.63}, "dipole_e_Å": 0.22}, {"state": "the path's start", "is": "a minimum", "energy_eV": -0.62, "lengths_Å": {"H79–N112": 2.61, "Fe81–Si55": 3.31, "Si55–H79": 1.48, "Fe81–N112": 2.64, "Fe81–N115": 1.96}, "other_bonds_since_the_reactants": "Si54–Fe81 and H78–Fe81 formed"}, {"state": "the saddle", "is": "a saddle", "energy_eV": -0.29, "lengths_Å": {"H79–N112": 1.56, "Fe81–Si55": 2.85, "Si55–H79": 1.7, "Fe81–N112": 2.91, "Fe81–N115": 1.97}, "angles_deg": {"Si55–H79–N112": 162, "Fe81–N112–H79": 52, "H79–Si55–Fe81": 54, "N112–Fe81–Si55": 68, "N115–Fe81–Si55": 103}, "imaginary_wavenumber_per_cm": 936, "stiff_vibrations_per_cm": [1335, 1357, 1404, 1534, 1812, 3013, 3017], "bonded_neighbours_Å": {"Si55": "H79 1.70, Si42 2.37, Si47 2.39, Si54 2.40, Fe81 2.85", "H79": "Si55 1.70", "Fe81": "H78 1.83, N115 1.97, N85 2.07, N88 2.08, Si54 2.64, Si55 2.85", "N112": "C113 1.31, C110 1.45", "N115": "C113 1.35, C116 1.47, Fe81 1.97"}, "loewdin_charges_e": {"Si55": -0.08, "H79": 0.07, "Fe81": 1.22, "N112": -0.33, "N115": -0.48, "mean of all atoms": 0.03}, "moments_muB": {"cell": 4.0, "Fe81": 3.44}, "gap_eV": {"r²SCAN+rVV10": 0.92, "HSE06-D3(BJ)": 2.1}, "dipole_e_Å": 0.5, "other_bonds_since_the_reactants": "Si54–Fe81 and H78–Fe81 formed"}, {"state": "the path's end", "is": "a minimum", "energy_eV": -1.07, "lengths_Å": {"H79–N112": 1.03, "Fe81–Si55": 2.62, "Si55–H79": 2.58, "Fe81–N112": 3.03, "Fe81–N115": 2.06}, "bonded_neighbours_Å": {"Si55": "Si47 2.38, Si42 2.39, Si54 2.39, Fe81 2.62", "H79": "N112 1.03", "Fe81": "N115 2.06, N85 2.07, N88 2.10, Si55 2.62, Si54 2.71", "N112": "H79 1.03, C113 1.34, C110 1.46", "N115": "C113 1.31, C116 1.48, Fe81 2.06"}, "loewdin_charges_e": {"Si55": -0.34, "H79": 0.28, "Fe81": 1.18, "N112": -0.28, "N115": -0.43, "mean of all atoms": 0.03}, "moments_muB": {"cell": 4.0, "Fe81": 3.45}, "gap_eV": {"r²SCAN+rVV10": 0.94, "HSE06-D3(BJ)": 1.78}, "dipole_e_Å": 0.89, "other_bonds_since_the_reactants": "Si54–Fe81 formed"}, {"state": "the surface after the step", "is": "a minimum", "lengths_Å": {"Fe81–Si55": 2.39}, "stiff_vibrations_per_cm": [2160], "bonded_neighbours_Å": {"Si55": "Si42 2.37, Si47 2.37, Si54 2.41, Fe81 2.39", "Fe81": "N88 1.97, N85 2.01, C86 2.37, Si55 2.39"}, "loewdin_charges_e": {"Si55": -0.34, "Fe81": 1.05, "mean of all atoms": 0.04}, "moments_muB": {"cell": 4.0, "Fe81": 3.57, "N88": 0.11}, "gap_eV": {"r²SCAN+rVV10": 1.4, "HSE06-D3(BJ)": 2.11}, "band_edges_from_the_vacuum_eV": {"r²SCAN+rVV10": {"highest_filled": -4.26, "lowest_empty": -2.87}, "HSE06-D3(BJ)": {"highest_filled": -4.58, "lowest_empty": -2.47}}, "dipole_e_Å": 0.64}, {"state": "the leaving gas", "is": "a molecule of C₈H₁₈N₂", "lengths_Å": {"H79–N112": 1.01}, "stiff_vibrations_per_cm": [1349, 1367, 1512, 1670, 2945, 3055, 3606], "bonded_neighbours_Å": {"H79": "N112 1.01", "N112": "H79 1.01, C113 1.37, C110 1.46", "N115": "C113 1.28, C116 1.45"}, "loewdin_charges_e": {"H79": 0.31, "N112": -0.34, "N115": -0.37, "mean of all atoms": 0.04}, "homo_lumo_gap_eV": {"r²SCAN+rVV10": 4.92, "HSE06-D3(BJ)": 5.2}}]}, "structures": {"about": "Positions in Å of the reacting groups and the atoms that hold them, with the vacuum along +z. The slab is periodic in its plane, so two bonded atoms may be printed a cell apart. The minima and saddles are r²SCAN+rVV10's.", "the path's start": "Si42 6.87 9.43 13.72; Si47 9.59 12.17 13.71; Si54 10.33 8.70 14.95; Si55 8.65 10.40 14.92; H78 10.82 8.31 16.35; H79 8.29 10.79 16.30; Fe81 9.92 9.20 17.73; C82 13.61 8.05 17.22; C83 13.27 8.88 18.45; C84 13.40 8.05 19.73; N85 11.93 9.44 18.35; C86 11.68 10.69 18.71; C87 12.72 11.59 19.31; N88 10.42 11.06 18.46; C89 9.89 12.30 19.01; C90 9.56 12.14 20.49; C91 8.65 12.73 18.24; H92 12.82 7.32 17.02; H93 14.54 7.51 17.37; H94 13.72 8.68 16.34; H95 14.00 9.69 18.51; H96 14.43 7.71 19.87; H97 13.11 8.63 20.61; H98 12.76 7.16 19.68; H99 12.30 12.50 19.72; H100 13.27 11.08 20.10; H101 13.45 11.88 18.55; H102 10.63 13.10 18.90; H103 9.15 13.06 20.91; H104 8.82 11.34 20.61; H105 10.45 11.86 21.07; H106 7.91 11.93 18.29; H107 8.22 13.64 18.67; H108 8.88 12.92 17.19; C109 5.61 10.79 17.31; C110 5.97 9.75 18.36; C111 5.83 10.34 19.77; N112 7.32 9.23 18.16; C113 7.60 8.00 18.47; C114 6.61 6.98 18.99; N115 8.89 7.62 18.26; C116 9.36 6.31 18.73; C117 10.53 5.83 17.90; C118 9.75 6.37 20.21; H119 5.64 10.36 16.30; H120 4.60 11.16 17.48; H121 6.29 11.64 17.32; H122 5.23 8.95 18.26; H123 6.05 9.58 20.53; H124 6.53 11.17 19.91; H125 4.82 10.71 19.94; H126 6.44 6.21 18.24; H127 6.99 6.48 19.88; H128 5.66 7.43 19.24; H129 8.55 5.58 18.61; H130 10.84 4.83 18.21; H131 11.38 6.50 18.02; H132 10.28 5.78 16.83; H133 8.92 6.68 20.84; H134 10.10 5.39 20.56; H135 10.56 7.09 20.34", "the saddle": "Si42 6.92 9.43 13.73; Si47 9.55 12.13 13.82; Si54 10.36 8.68 14.87; Si55 8.64 10.33 15.10; H78 10.92 8.26 16.25; H79 8.02 10.17 16.68; Fe81 10.06 9.40 17.39; C82 13.63 8.15 17.29; C83 13.26 9.08 18.44; C84 13.38 8.35 19.77; N85 11.93 9.63 18.26; C86 11.66 10.89 18.59; C87 12.67 11.81 19.22; N88 10.43 11.26 18.25; C89 9.86 12.52 18.71; C90 9.44 12.40 20.18; C91 8.66 12.90 17.86; H92 12.87 7.38 17.15; H93 14.58 7.65 17.48; H94 13.72 8.70 16.34; H95 14.00 9.90 18.44; H96 14.41 8.03 19.95; H97 13.07 8.98 20.60; H98 12.75 7.46 19.78; H99 12.22 12.72 19.61; H100 13.19 11.31 20.04; H101 13.42 12.10 18.48; H102 10.60 13.32 18.61; H103 9.00 13.33 20.54; H104 8.71 11.59 20.28; H105 10.29 12.15 20.81; H106 7.92 12.10 17.91; H107 8.21 13.83 18.23; H108 8.93 13.04 16.81; C109 5.51 11.11 16.95; C110 5.86 10.17 18.09; C111 5.73 10.87 19.44; N112 7.21 9.65 17.91; C113 7.56 8.47 18.36; C114 6.59 7.55 19.05; N115 8.84 8.07 18.16; C116 9.27 6.81 18.79; C117 10.41 6.16 18.02; C118 9.71 7.08 20.23; H119 5.43 10.57 16.01; H120 4.55 11.59 17.14; H121 6.26 11.89 16.83; H122 5.13 9.35 18.05; H123 6.00 10.20 20.26; H124 6.39 11.74 19.49; H125 4.71 11.21 19.60; H126 6.36 6.70 18.39; H127 7.00 7.15 19.97; H128 5.65 8.05 19.28; H129 8.44 6.10 18.79; H130 10.65 5.19 18.46; H131 11.30 6.78 18.06; H132 10.15 6.00 16.97; H133 8.90 7.50 20.83; H134 10.05 6.16 20.72; H135 10.53 7.80 20.23", "the path's end": "Si42 6.95 9.45 13.79; Si47 9.54 12.10 13.79; Si54 10.32 8.70 14.81; Si55 8.65 10.38 15.18; H78 10.78 8.29 16.22; H79 7.51 10.17 17.48; Fe81 9.83 9.52 17.35; C82 13.42 8.28 17.26; C83 13.04 9.22 18.39; C84 13.21 8.52 19.75; N85 11.69 9.74 18.23; C86 11.38 10.97 18.65; C87 12.40 11.89 19.27; N88 10.12 11.31 18.40; C89 9.61 12.62 18.78; C90 9.16 12.60 20.24; C91 8.47 13.05 17.88; H92 12.76 7.41 17.21; H93 14.44 7.90 17.41; H94 13.39 8.78 16.30; H95 13.74 10.06 18.36; H96 14.25 8.23 19.91; H97 12.90 9.16 20.57; H98 12.61 7.61 19.78; H99 11.94 12.74 19.76; H100 13.01 11.36 20.00; H101 13.07 12.27 18.49; H102 10.40 13.38 18.67; H103 8.76 13.57 20.55; H104 8.38 11.85 20.37; H105 9.98 12.34 20.91; H106 7.63 12.37 17.98; H107 8.13 14.05 18.15; H108 8.77 13.06 16.83; C109 5.21 11.03 17.13; C110 5.58 10.23 18.36; C111 5.48 11.07 19.63; N112 6.92 9.69 18.18; C113 7.39 8.53 18.64; C114 6.44 7.70 19.45; N115 8.62 8.18 18.34; C116 9.14 6.93 18.93; C117 10.27 6.34 18.11; C118 9.61 7.20 20.36; H119 5.07 10.38 16.26; H120 4.30 11.59 17.29; H121 6.00 11.74 16.89; H122 4.89 9.38 18.45; H123 5.83 10.53 20.51; H124 6.07 11.98 19.53; H125 4.44 11.37 19.80; H126 5.75 7.19 18.76; H127 6.93 6.95 20.04; H128 5.84 8.32 20.11; H129 8.34 6.18 18.94; H130 10.57 5.38 18.53; H131 11.13 7.01 18.12; H132 9.98 6.18 17.07; H133 8.80 7.55 21.00; H134 10.04 6.30 20.81; H135 10.38 7.98 20.34"}, "notes_on_the_results": {"doubts": ["In the saddle the molecule comes within 2.1 Å of its periodic image, so the values are those of a crowded layer."]}, "run_times": ["search for the step's paths with the learned potential PET-MAD and D3(BJ) (135 atoms): 5,638 s on 16 vCPUs (Intel Xeon).", "first guesses at the step's saddles with the learned potential PET-MAD and D3(BJ) (135 atoms): 851 s on 16 vCPUs (AMD EPYC).", "searches for saddles and their ends with a learned potential, and not DFT, 3 runs (135 atoms): 27 to 150 s each on one shared H100.", "turning groups about their bonds, with no energies: 6 s on 4 vCPUs (Intel Xeon).", "relaxations with a learned potential, and not DFT, 2 runs (107 to 135 atoms): 23 to 35 s each on one shared H100.", "checks of the proposed structures with the learned potential PET-MAD and D3(BJ), 2 runs (135 atoms): 320 to 877 s each on 8 vCPUs (AMD EPYC).", "r²SCAN+rVV10 relaxation in our DFT code, with the learned potential PET-MAD choosing the steps, 10 runs (80 to 135 atoms): 33 to 1,474 s each on 16 vCPUs (AMD EPYC, Intel Xeon).", "r²SCAN+rVV10 single point in our DFT code, with a search for lower electronic states, 13 runs (80 to 135 atoms): 61 to 1,046 s each on 16 vCPUs (AMD EPYC, AMD EPYC 9755, Intel Xeon, Intel Xeon 6975P-C).", "r²SCAN+rVV10 relaxation of a molecule in our DFT code, with the learned potential PET-MAD choosing the steps (55 atoms): 416 s on 16 vCPUs (AMD EPYC).", "r²SCAN+rVV10 single point of a molecule in our DFT code, with a search for lower electronic states (55 atoms): 211 s on 16 vCPUs (Intel Xeon).", "r²SCAN+rVV10 search for saddles and their ends in our DFT code, with the learned potential PET-MAD choosing the steps (135 atoms): 5,188 s on 16 vCPUs (AMD EPYC).", "search for the lowest product with the learned potential PET-MAD and D3(BJ) (135 atoms): 1,091 s on 16 vCPUs (AMD EPYC).", "r²SCAN+rVV10 relaxation of a molecule in our DFT code, with the learned potential PET-MAD choosing the steps, 2 runs (28 atoms): 60 to 282 s each on 8 vCPUs (Intel Xeon).", "r²SCAN+rVV10 single point of a molecule in our DFT code, with a search for lower electronic states, 2 runs (28 atoms): 68 to 70 s each on 8 vCPUs (AMD EPYC 9755).", "rev-vdW-DF2 single point in our DFT code, with a search for lower electronic states, 2 runs (80 to 107 atoms): 32 to 154 s each on 16 vCPUs (AMD EPYC, Intel Xeon 6975P-C).", "RPBE single point in our DFT code, with a search for lower electronic states, 2 runs (80 to 107 atoms): 24 to 323 s each on 16 vCPUs (AMD EPYC, Intel Xeon).", "HSE06-D3(BJ) single point in our DFT code, with a search for lower electronic states (107 atoms): 30 s on one H100.", "ωB97M-V single point in our DFT code, with a search for lower electronic states (107 atoms): 123 s on one H100.", "rev-vdW-DF2 single point of a molecule in our DFT code, with a search for lower electronic states (55 atoms): 189 s on 16 vCPUs (Intel Xeon).", "RPBE single point of a molecule in our DFT code, with a search for lower electronic states (55 atoms): 35 s on 16 vCPUs (AMD EPYC).", "HSE06-D3(BJ) single point of a molecule in our DFT code, with a search for lower electronic states, 2 runs (28 to 55 atoms): 10 to 18 s each on one H100.", "rev-vdW-DF2 single point of a molecule in our DFT code, with a search for lower electronic states (28 atoms): 43 s on 8 vCPUs (AMD EPYC 9755).", "RPBE single point of a molecule in our DFT code, with a search for lower electronic states (28 atoms): 33 s on 8 vCPUs (Intel Xeon).", "HSE06-D3(BJ) single point in our DFT code, with a search for lower electronic states (80 atoms): 20 s on one H200.", "rev-vdW-DF2 single points on 4 structures in our DFT code, with a search for lower electronic states (135 atoms): 1,017 s on 16 vCPUs (Intel Xeon).", "RPBE single points on 4 structures in our DFT code, with a search for lower electronic states (135 atoms): 665 s on 16 vCPUs (Intel Xeon).", "HSE06-D3(BJ) single points on 4 structures in our DFT code, with a search for lower electronic states (135 atoms): 128 s on one H100.", "r²SCAN+rVV10 force constants by finite differences in our DFT code, 6 runs (55 to 135 atoms): 232 to 4,482 s each on 16 vCPUs (AMD EPYC, AMD EPYC 9755, Intel Xeon).", "r²SCAN+rVV10 force constants by finite differences in our DFT code (28 atoms): 1,211 s on 8 vCPUs (Intel Xeon)."]}